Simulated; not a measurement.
{"formula": "AgGaTe2", "space_group": "I-42d", "property": "the phonon spectrum, its stability, and the vibrational entropy and zero-point energy", "method": {"name": "harmonic phonons, starting from the crystal as relaxed in r²SCAN+rVV10", "program": "dft", "settings": {"functional": "r2SCAN"}, "run_in": "r²SCAN+rVV10", "as_run": ["Harmonic phonons with r²SCAN+rVV10, by frozen waves at 4 distinct wavevectors, interpolated by phonopy from a superlattice that is at least 12 Å across. No Born charges could be had, so the LO–TO splitting is left out near Γ, and the top of each band of modes may be too low."], "by_quantity": ["standard entropy: r²SCAN+rVV10, harmonic, at 298 K", "heat capacity: r²SCAN+rVV10, harmonic, at constant volume, at 298 K", "highest phonon at Γ without LO–TO splitting: r²SCAN+rVV10, harmonic"], "in_general": "Force constants come from frozen waves, after relaxing the crystal again if the functional is another, and the LO–TO splitting from Born charges. Anharmonicity is left out, so a structure that heat keeps stable can have imaginary modes. Soft modes depend strongly on the cell, and therefore on the functional. Nine in ten simple crystals' entropies lie within 6% of measured ones (76 tests; CRC Handbook; Robie and Hemingway, 1995). The DFT code gives the forces and Born charges. Our own scripts find the force constants and frequencies at the calculated wavevectors. phonopy interpolates between them, and the scripts sum over its modes."}, "notes": ["Dispersion: every mode's frequency in cm⁻¹ along three lines from Γ, in the reciprocal axes of the conventional cell, up to the wave that doubles the primitive cell. A point with * is interpolated."], "structure": {"cell": {"a": 6.327, "c": 12.05}, "sites": [["Ag", "4a", 0, 0, 0], ["Ga", "4b", 0, 0, 0.5], ["Te", "8d", 0.2684, 0.25, 0.125]], "relaxed_in": "r²SCAN+rVV10", "starting_structure": "a measured one from the Crystallography Open Database"}, "values": {"has_no_imaginary_phonon_by_r²SCAN+rVV10": true, "lowest_optical_phonon_at_Γ_(negative_if_imaginary)_by_r²SCAN+rVV10_in_cm⁻¹": 28, "highest_phonon_at_Γ_without_the_LO_shift_by_r²SCAN+rVV10_in_cm⁻¹": 205, "lowest_phonon_among_the_waves_that_double_the_cell_(negative_if_imaginary)_by_r²SCAN+rVV10_in_cm⁻¹": 26, "most_imaginary_phonon_(negative_or_0_if_there_is_none)_by_r²SCAN+rVV10_in_cm⁻¹": 0, "top_of_the_phonon_spectrum_by_r²SCAN+rVV10_in_cm⁻¹": 217, "mean_phonon_frequency_by_r²SCAN+rVV10_in_cm⁻¹": 117, "ratio_of_the_lowest_phonon_gap's_upper_edge_to_its_lower_(1_if_there_is_no_gap)_by_r²SCAN+rVV10": 1.31, "zero-point_energy_by_r²SCAN+rVV10_in_meV_per_atom": 21.7, "vibrational_entropy_at_298_K_by_r²SCAN+rVV10_in_J/(K·mol_of_atoms)": 44.4, "harmonic_heat_capacity_at_298_K_by_r²SCAN+rVV10_in_J/(K·mol_of_atoms)": 24.1}, "notes_on_the_results": {"notes": ["Harmonic phonons with r²SCAN+rVV10, by frozen waves at 4 distinct wavevectors, interpolated by phonopy from a superlattice that is at least 12 Å across. No Born charges could be had, so the LO–TO splitting is left out near Γ, and the top of each band of modes may be too low.", "Stability: no mode is imaginary at the wavevectors that were calculated, and the interpolation finds none between them, though it can miss a weak instability to a uniform strain.", "At Γ the optical modes are at 28 (×2), 52, 57, 66 (×2), 116 (×2), 125, 130, 131, 135, 139 (×2), 143, 198 (×2), 198, 204 and 205 (×2) cm⁻¹. The whole spectrum's top is 217 cm⁻¹.", "On the zone's boundary, where a wave doubles the cell, the lowest mode at each point is 26 cm⁻¹ at q = (0, 0, 1), 28 cm⁻¹ at q = (1/2, 1/2, 0) and 30 cm⁻¹ at q = (1/2, 0, 1/2). The softest has 57% of its kinetic energy on Ag and 43% on Te. Ag moves furthest. Here q is in the reciprocal axes of the conventional cell.", "Branches, with each element's share of their kinetic energy: 18 from 0 to 149 cm⁻¹ (56% Te, 33% Ag, 11% Ga); 6 from 195 to 217 cm⁻¹ (67% Ga, 33% Te). The gap between them is 46 cm⁻¹ wide, and the frequency of its upper edge is 1.31 times that of its lower edge.", "The mean frequency is 117 cm⁻¹. By element it is 81 for Ag, 160 for Ga and 113 for Te. At 298 K the root-mean-square displacement along one axis, averaged over all directions, is 0.170 Å for Ag, 0.121 Å for Ga and 0.124 Å for Te.", "The zero-point energy is 21.7 meV per atom, and the vibrational free energy, with it, is −58 meV per atom at 298 K, −226 at 600 K and −510 at 1000 K. At 298 K the entropy is 44.4 and the heat capacity at constant volume 24.1 J/(K·mol of atoms), which is 97% of 3R. These leave out anharmonicity and thermal expansion.", "Along (ζ, 0, 0), ζ = 0: 0 (×3), 28 (×2), 52, 57, 66 (×2), 116 (×2), 125, 130, 131, 135, 139 (×2), 143, 198 (×2), 198, 204, 205 (×2); ζ = 1/4*: 21, 26, 31, 34, 42, 51, 57, 65, 66, 108, 112, 125, 125, 134, 135, 141, 142, 143, 196, 199, 200, 202, 207, 209; ζ = 1/2*: 32, 35, 36, 42, 53, 55, 57, 64, 81, 97, 105, 116, 122, 131, 140, 141, 143, 147, 196, 199, 200, 207, 207, 215; ζ = 3/4*: 30, 34, 40, 42, 46, 48, 52, 58, 88, 92, 108, 117, 127, 133, 136, 141, 143, 146, 197, 199, 205 (×2), 213, 217; ζ = 1: 26 (×2), 40 (×2), 43 (×2), 50 (×2), 87 (×2), 119 (×2), 134 (×2), 138 (×2), 142 (×2), 196 (×2), 208 (×2), 215 (×2).", "Along (ζ, ζ, 0), ζ = 0: as above; ζ = 1/8*: 15, 18, 28, 32, 32, 52, 57, 65, 66, 111, 113, 127, 129, 132, 134, 140, 141, 143, 197, 199, 199, 203, 206, 207; ζ = 1/4*: 24, 30, 33, 34, 47, 55, 60, 62, 65, 105, 111, 124, 127, 133, 136, 141, 143, 144, 196, 200, 201, 202, 209, 209; ζ = 3/8*: 29, 32, 33, 35, 44, 45, 56, 63, 83, 105, 112, 118, 128, 133, 136, 140, 142, 146, 198, 199, 204, 204, 209, 209; ζ = 1/2: 28 (×2), 33 (×2), 40 (×2), 60 (×2), 99 (×2), 115 (×2), 132 (×2), 136 (×2), 146 (×2), 199 (×2), 206 (×2), 208 (×2).", "Along (0, 0, ζ), ζ = 0: as above; ζ = 1/4*: 10 (×2), 22, 28 (×2), 52, 55, 64 (×2), 117 (×2), 125, 127, 130, 136, 139 (×2), 144, 198 (×2), 199, 205, 207 (×2); ζ = 1/2*: 19 (×2), 31 (×2), 40, 51, 53, 60 (×2), 116, 118 (×2), 129, 132, 137, 138 (×2), 145, 197 (×2), 202, 207, 211 (×2); ζ = 3/4*: 25 (×2), 35 (×2), 42, 46, 54 (×2), 69, 103, 119 (×2), 132, 134, 138 (×2), 139, 144, 196 (×2), 206, 208, 214 (×2); ζ = 1: 26 (×2), 40 (×2), 43 (×2), 50 (×2), 87 (×2), 119 (×2), 134 (×2), 138 (×2), 142 (×2), 196 (×2), 208 (×2), 215 (×2)."]}, "run_times": {"this_calculation": ["r²SCAN+rVV10 single point (8 atoms, 256 k-points): 74 s on 4 vCPUs (AMD EPYC).", "r²SCAN+rVV10 single point, 31 runs: from 37 s (8 atoms, 256 k-points) to 2.8 min (16 atoms, 128 k-points) on 16 vCPUs, summing to 42 min.", "r²SCAN DFPT permittivity and Born charges with their ground state (8 atoms, 147 k-points, 320-point k-mesh for the field's response in a reduced basis): 4.3 min on 16 vCPUs (Intel Xeon).", "r²SCAN DFPT permittivity and Born charges with their ground state (8 atoms, 800 k-points, 1,920-point k-mesh for the field's response in a reduced basis): 15 min on 32 vCPUs (Intel Xeon).", "phonopy, phonon spectrum and thermal properties from given force constants (8 atoms): 1 s on 4 vCPUs (AMD EPYC).", "phonopy, phonon dispersion from given force constants (8 atoms): 1 s on 4 vCPUs (AMD EPYC).", "Together these used 20 vCPU-hours."]}}